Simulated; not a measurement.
{"material": "amorphous SiO₂/largely crystalline HfO₂ with an oxide layer of 75% Ta and 25% Y", "family": "dipole layers between amorphous silica and largely crystalline hafnia", "design": {"dopant": "Ta", "codopant": "Y", "share": 25}, "added_cations_1e14_per_cm2": {"Ta": 5.44, "Y": 1.81}, "method": "Learned potentials made this structure. NEP89 quenched the two films, and PET-MAD relaxed them, and then, with every mass set to 25 u, melted the middle of the stack at 5000 K, held it at 3200 K for 4.5 ps, cooled it to 1400 K in 9 ps and then to 100 K, and relaxed it. r²SCAN at 500 eV (PAW, Γ point, dipole correction) then relaxed it for up to 12 steps, towards 0.12 eV/Å. Atoms tagged 0 stayed where the potentials put them, and those tagged 2 moved as one body. The undoped stacks' and crystalline oxides' values were calculated beforehand in the DFT code, with the same PAW files. A threshold shift is the vacuum step of a blank, which is the same stack with a layer of HfO₂, less this stack's.", "check_against_measurements": "This method missed its check: for six elements, differences between mean shifts were 0.32 V off, where 0.25 was allowed and predicting no change gives 0.44. That supports a large change's direction, and not its size. The other quantities are unchecked. Measured with Y alone, in other stacks: −0.14 V for 0.1 nm of its oxide, and −0.22 V for 0.7 nm (Zheng et al., IEEE Transactions on Electron Devices, 2022).", "limits": "There is no silicon channel, gate metal or fixed charge, and the layer was put at the interface by hand. The potentials have no explicit long-range electrostatics. PET-MAD's energies favour large dipoles more than r²SCAN's do, so it probably exaggerates differences between layers. The slab's free faces can set its gap. The melt's height is fixed by an assumed volume for each oxide, which the added thickness mostly repeats.", "note": "This is one small glass. Its step scatters from glass to glass by 0.6 to 1.2 V, depending on the layer, so only the mean of many is a prediction. A state's shares are as the DFT code divides it among the atoms, and another division would give other shares.", "zero_of_the_shifts": "The blank only adds HfO₂ to HfO₂, which should shift nothing, yet its vacuum step lies 0.26 ± 0.05 V from that of the stack with no layer, for an unknown cause. So the zero of these shifts is unsure by about that much, and those from the blank were mostly more negative than the measured ones. This layer's mean shift is negative from the blank and positive from the stack with no layer, so the calculation doesn't show which way it moves a threshold.", "threshold_shift_of_all_cells_V": {"mean": -0.207, "standard_error": 0.069, "cells": 126, "mean_from_the_stack_with_no_layer": 0.056}, "r2SCAN": {"vacuum_step_hafnia_less_silica_eV": -1.56, "slab_gap_eV": 3.93, "highest_filled_state_shares": {"O": 0.95, "Si": 0.0, "Hf": 0.03, "Ta": 0.01, "Y": 0.0}, "lowest_empty_state_shares": {"O": 0.41, "Si": 0.0, "Hf": 0.41, "Ta": 0.18, "Y": 0.0}, "threshold_shift_V": -0.058, "largest_force_left_eV_per_angstrom": 0.085, "dopants": {"Ta": {"effective_coordination_number": 4.94, "oxygen_bond_angstrom": 1.947, "share_of_its_oxygens_on_Si": 0.14, "share_of_its_oxygens_on_Hf": 0.72}, "Y": {"effective_coordination_number": 4.84, "oxygen_bond_angstrom": 2.251, "share_of_its_oxygens_on_Si": 0.33, "share_of_its_oxygens_on_Hf": 0.56}}, "Si_O_Si_bridges": 43, "oxygens_on_one_Si": 10, "O_O_bonds": 0}, "structure_from_the_learned_potentials": {"cell_angstrom": [10.5, 10.5, 29.0], "elements": "O O O O Si O Si O O O O O Si O O Si Si Si O Si Si O O O Si O Si O O Si O O O Si O O O O O Si Si O O Si O O O O O Si Si O O O O O O Si Si O Si O O O Si Si O O Si O O Si O O Hf Hf O O O O O O O O O Hf Hf O Hf O Hf Hf Hf Hf O O Hf O Hf O O O O O O O O Hf Hf O Hf Hf Hf O O O Hf O O O O O O Hf O Hf O O O O O O Hf Hf O O O Hf O O O O Hf Hf O O O O O O O Ta O Ta Ta O O Ta O Ta Y O O Y O Ta O O O O", "tags": "10110000110111101011100100001110110111110001000101110100000011100101001011211212112221121211122221221211121222221122222121121111121221211112221211111111111111111111111111", "positions_angstrom": [[9.244, 6.067, 13.183], [8.443, 6.073, 7.563], [6.193, 5.956, 12.007], [5.554, 10.301, 12.044], [9.724, 2.888, 8.044], [2.887, 0.908, 7.748], [4.263, 3.494, 6.716], [10.034, 6.24, 5.553], [1.696, 7.464, 11.56], [0.648, 0.586, 11.886], [4.219, 4.968, 6.05], [10.429, 6.486, 9.864], [3.49, 1.74, 9.008], [5.284, 5.402, 9.69], [0.808, 5.647, 14.821], [7.697, 0.242, 5.574], [1.655, 0.091, 10.732], [8.454, 5.959, 5.93], [7.136, 1.243, 10.707], [1.211, 6.095, 10.826], [5.189, 6.494, 13.169], [3.634, 6.554, 7.911], [2.22, 6.694, 5.747], [0.899, 9.512, 9.73], [1.938, 1.7, 6.662], [7.77, 4.581, 5.339], [6.352, 8.117, 5.833], [4.83, 7.526, 5.689], [7.243, 3.757, 10.755], [5.928, 0.262, 10.506], [8.95, 2.148, 12.139], [3.028, 2.708, 5.96], [8.918, 8.818, 8.77], [9.217, 5.754, 8.998], [8.655, 2.882, 6.857], [9.124, 2.177, 9.405], [6.128, 7.303, 14.213], [4.076, 7.621, 12.73], [2.281, 1.477, 10.096], [8.178, 2.42, 10.732], [7.491, 9.409, 8.217], [9.236, 10.458, 5.13], [0.541, 7.594, 7.648], [3.161, 8.157, 11.507], [6.641, 9.567, 5.101], [3.904, 3.24, 8.309], [10.012, 4.357, 8.679], [6.536, 9.626, 9.526], [6.643, 8.289, 7.416], [3.89, 6.237, 9.458], [6.644, 5.265, 10.607], [2.873, 9.752, 11.446], [7.672, 0.173, 7.208], [2.726, 3.372, 15.263], [0.144, 10.117, 7.415], [0.609, 8.67, 5.246], [5.844, 3.1, 6.545], [0.024, 8.908, 8.496], [0.727, 7.261, 6.047], [7.322, 1.73, 5.022], [0.007, 5.112, 13.406], [2.53, 5.521, 10.03], [0.848, 5.056, 12.004], [1.306, 0.767, 5.49], [0.179, 10.134, 5.785], [5.302, 0.472, 13.533], [0.671, 2.4, 7.463], [7.943, 6.001, 9.986], [3.73, 6.478, 6.314], [7.495, 7.1, 5.287], [4.77, 1.051, 9.691], [7.357, 3.101, 5.928], [7.564, 8.884, 19.312], [3.72, 0.116, 19.176], [7.432, 7.16, 23.55], [0.33, 3.688, 19.08], [10.226, 7.549, 18.177], [8.58, 1.91, 23.978], [8.802, 3.776, 18.796], [8.906, 3.662, 22.165], [7.581, 1.313, 19.861], [2.169, 8.949, 20.207], [3.329, 5.406, 23.976], [0.932, 3.657, 21.972], [0.893, 8.91, 23.931], [1.953, 0.579, 20.025], [0.156, 3.838, 15.866], [8.581, 8.908, 23.978], [9.219, 0.12, 19.536], [6.18, 3.662, 21.966], [0.951, 6.98, 16.538], [2.96, 1.397, 14.823], [0.773, 7.364, 19.861], [7.432, 3.66, 23.552], [3.335, 8.914, 23.975], [6.139, 8.912, 23.92], [4.771, 8.912, 22.445], [6.028, 3.687, 18.724], [10.023, 8.911, 22.456], [3.334, 1.911, 23.974], [7.462, 6.476, 17.906], [3.651, 3.66, 22.157], [0.699, 0.123, 18.588], [3.655, 4.189, 17.662], [5.686, 4.914, 16.151], [3.656, 7.161, 22.165], [1.075, 0.912, 14.452], [4.771, 1.912, 22.445], [7.435, 0.159, 23.552], [0.89, 1.912, 23.933], [10.023, 1.911, 22.457], [2.185, 3.659, 23.555], [5.813, 0.235, 19.582], [9.334, 0.938, 15.307], [8.904, 7.163, 22.16], [6.134, 5.411, 23.922], [2.185, 7.16, 23.556], [6.182, 7.159, 21.964], [0.934, 7.163, 21.971], [4.421, 5.267, 20.275], [3.654, 0.163, 22.158], [3.422, 9.123, 17.087], [6.146, 0.192, 17.596], [2.189, 0.16, 23.557], [0.212, 2.409, 17.293], [6.475, 7.176, 19.716], [9.1, 9.796, 13.188], [10.271, 1.798, 20.281], [4.937, 2.039, 20.302], [0.887, 5.415, 23.924], [3.091, 6.552, 15.991], [8.577, 5.413, 23.975], [4.768, 5.41, 22.447], [7.377, 3.54, 20.177], [6.139, 1.913, 23.919], [2.217, 7.129, 18.461], [0.142, 5.414, 20.219], [7.348, 4.434, 17.16], [10.016, 8.967, 20.405], [8.907, 0.16, 22.166], [0.933, 0.159, 21.976], [6.182, 0.16, 21.965], [8.461, 8.118, 17.377], [10.019, 5.414, 22.451], [8.871, 4.553, 15.99], [0.853, 9.105, 16.207], [6.679, 0.649, 14.419], [4.439, 1.834, 13.476], [2.349, 0.931, 16.642], [10.398, 3.528, 13.876], [5.074, 8.842, 20.292], [7.468, 0.657, 16.186], [8.968, 10.345, 17.511], [3.549, 8.545, 18.782], [0.536, 0.397, 16.553], [2.303, 2.727, 19.602], [9.48, 7.377, 15.8], [4.098, 3.681, 19.36], [3.976, 7.693, 10.181], [9.89, 0.922, 13.272], [8.34, 7.798, 14.01], [4.311, 10.124, 14.571], [7.306, 2.41, 16.612], [5.05, 8.388, 15.922], [5.089, 7.477, 18.21], [3.861, 4.879, 15.712], [4.374, 5.292, 13.882], [7.334, 5.483, 20.37], [7.277, 8.969, 15.931], [0.762, 5.006, 17.472]]}, "structure_after_r2SCAN": {"cell_angstrom": [10.5, 10.5, 29.0], "elements": "O O O O Si O Si O O O O O Si O O Si Si Si O Si Si O O O Si O Si O O Si O O O Si O O O O O Si Si O O Si O O O O O Si Si O O O O O O Si Si O Si O O O Si Si O O Si O O Si O O Hf Hf O O O O O O O O O Hf Hf O Hf O Hf Hf Hf Hf O O Hf O Hf O O O O O O O O Hf Hf O Hf Hf Hf O O O Hf O O O O O O Hf O Hf O O O O O O Hf Hf O O O Hf O O O O Hf Hf O O O O O O O Ta O Ta Ta O O Ta O Ta Y O O Y O Ta O O O O", "tags": "10110000110111101011100100001110110111110001000101110100000011100101001011211212112221121211122221221211121222221122222121121111121221211112221211111111111111111111111111", "positions_angstrom": [[9.244, 6.084, 12.969], [8.443, 6.073, 7.563], [6.203, 6.0, 11.894], [5.54, 10.286, 11.966], [9.724, 2.888, 8.044], [2.887, 0.908, 7.748], [4.263, 3.494, 6.716], [10.034, 6.24, 5.553], [1.748, 7.443, 11.511], [0.619, 0.598, 11.761], [4.219, 4.968, 6.05], [10.468, 6.512, 9.817], [3.498, 1.748, 8.991], [5.329, 5.396, 9.588], [0.821, 5.704, 14.605], [7.697, 0.242, 5.574], [1.677, 0.091, 10.677], [8.454, 5.959, 5.93], [7.108, 1.267, 10.665], [1.259, 6.093, 10.747], [5.195, 6.487, 13.066], [3.634, 6.554, 7.911], [2.22, 6.694, 5.747], [0.94, 9.49, 9.698], [1.938, 1.7, 6.662], [7.77, 4.581, 5.339], [6.352, 8.117, 5.833], [4.83, 7.526, 5.689], [7.24, 3.772, 10.642], [5.926, 0.262, 10.452], [8.935, 2.212, 12.057], [3.028, 2.708, 5.96], [8.92, 8.82, 8.772], [9.246, 5.769, 8.978], [8.655, 2.882, 6.857], [9.121, 2.145, 9.366], [6.155, 7.226, 14.138], [4.115, 7.684, 12.718], [2.306, 1.49, 10.086], [8.156, 2.432, 10.66], [7.491, 9.409, 8.217], [9.236, 10.458, 5.13], [0.541, 7.594, 7.648], [3.198, 8.166, 11.476], [6.641, 9.567, 5.101], [3.904, 3.24, 8.309], [10.012, 4.357, 8.679], [6.552, 9.609, 9.523], [6.643, 8.289, 7.416], [3.936, 6.234, 9.434], [6.67, 5.284, 10.52], [2.883, 9.754, 11.405], [7.672, 0.173, 7.208], [2.65, 3.441, 15.093], [0.144, 10.117, 7.415], [0.609, 8.67, 5.246], [5.844, 3.1, 6.545], [0.024, 8.908, 8.496], [0.727, 7.261, 6.047], [7.322, 1.73, 5.022], [-0.004, 5.132, 13.234], [2.584, 5.507, 9.988], [0.872, 5.018, 11.868], [1.306, 0.767, 5.49], [0.179, 10.134, 5.785], [5.293, 0.564, 13.393], [0.671, 2.4, 7.463], [7.982, 6.036, 9.965], [3.73, 6.478, 6.314], [7.495, 7.1, 5.287], [4.783, 1.033, 9.617], [7.357, 3.101, 5.928], [7.581, 8.974, 19.069], [3.741, 0.202, 18.897], [7.456, 7.266, 23.278], [0.351, 3.775, 18.868], [10.217, 7.583, 17.923], [8.604, 2.016, 23.706], [8.826, 3.892, 18.543], [8.93, 3.767, 21.893], [7.578, 1.418, 19.594], [2.193, 9.047, 19.959], [3.353, 5.512, 23.704], [0.956, 3.763, 21.7], [0.917, 9.015, 23.659], [2.0, 0.66, 19.773], [0.202, 3.876, 15.684], [8.605, 9.014, 23.706], [9.218, 0.215, 19.308], [6.204, 3.768, 21.694], [0.95, 7.029, 16.289], [2.944, 1.478, 14.636], [0.778, 7.46, 19.594], [7.456, 3.766, 23.28], [3.359, 9.02, 23.702], [6.163, 9.017, 23.647], [4.795, 9.018, 22.173], [6.046, 3.79, 18.497], [10.047, 9.016, 22.184], [3.358, 2.017, 23.702], [7.45, 6.576, 17.626], [3.675, 3.766, 21.885], [0.703, 0.195, 18.379], [3.648, 4.287, 17.451], [5.666, 4.897, 15.899], [3.68, 7.267, 21.893], [1.081, 0.969, 14.274], [4.795, 2.018, 22.173], [7.459, 0.265, 23.279], [0.914, 2.018, 23.661], [10.047, 2.017, 22.185], [2.209, 3.765, 23.283], [5.821, 0.328, 19.336], [9.358, 1.0, 15.137], [8.928, 7.269, 21.888], [6.159, 5.517, 23.65], [2.209, 7.266, 23.284], [6.206, 7.265, 21.692], [0.958, 7.269, 21.699], [4.448, 5.389, 20.016], [3.679, 0.269, 21.886], [3.408, 9.194, 16.839], [6.149, 0.268, 17.356], [2.214, 0.266, 23.285], [0.199, 2.466, 17.117], [6.499, 7.269, 19.447], [9.066, 9.838, 13.025], [10.264, 1.919, 20.03], [4.938, 2.122, 20.048], [0.911, 5.52, 23.651], [3.116, 6.628, 15.753], [8.601, 5.519, 23.703], [4.792, 5.516, 22.175], [7.428, 3.647, 19.921], [6.163, 2.019, 23.646], [2.23, 7.212, 18.223], [0.142, 5.519, 19.979], [7.36, 4.525, 16.903], [10.03, 9.058, 20.143], [8.932, 0.266, 21.894], [0.957, 0.265, 21.704], [6.206, 0.265, 21.693], [8.481, 8.202, 17.112], [10.043, 5.519, 22.179], [8.917, 4.626, 15.79], [0.838, 9.171, 16.032], [6.682, 0.792, 14.233], [4.417, 1.909, 13.27], [2.36, 1.012, 16.45], [10.385, 3.562, 13.721], [5.088, 8.931, 20.029], [7.478, 0.735, 15.987], [8.969, 10.413, 17.295], [3.562, 8.625, 18.529], [0.547, 0.463, 16.36], [2.332, 2.807, 19.365], [9.489, 7.452, 15.537], [4.13, 3.783, 19.132], [4.039, 7.677, 10.176], [9.867, 0.956, 13.136], [8.324, 7.819, 13.765], [4.326, 10.229, 14.443], [7.342, 2.489, 16.414], [5.055, 8.451, 15.707], [5.092, 7.56, 17.947], [3.832, 4.93, 15.502], [4.327, 5.263, 13.652], [7.365, 5.592, 20.103], [7.291, 9.066, 15.68], [0.805, 5.082, 17.256]]}, "run_times": ["melt and quench of 2 cells with the learned potential PET-MAD, 64 runs (170 atoms): 2,291 to 6,774 s each on 4 vCPUs (AMD EPYC, Intel Xeon).", "r²SCAN relaxation, 128 runs (170 atoms): 118 to 1,296 s each on 16 vCPUs (AMD EPYC, Intel Xeon).", "HSE06 single point, 4 runs (170 atoms): 442 to 1,157 s each on 16 vCPUs (AMD EPYC)."]}